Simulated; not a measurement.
{"formula": "HfNb2Co9", "space_group": "R-3m", "property": "electric field gradients and quadrupole couplings", "method": {"name": "r²SCAN", "program": "dft", "known_error": "In our tests on 74 crystals, none a known magnet or with a U, 83 quadrupole couplings lay typically 10% from the measured ones, but small ones can be far off, and in four salts with nearly degenerate d orbitals Fe's Mössbauer splittings were mostly 1.6 to 3 times too large."}, "notes": ["The gradients are for atoms at rest. Vzz is the tensor's principal value of largest size. A coupling is the size of eQVzz/h, for the isotope's tabulated quadrupole moment Q (Stone, IAEA, INDC(NDS)-0833, 2021). A site's number counts its element's sites in the structure's order.", "Spin–orbit coupling is left out, which can move the gradients at and beside Hf. In our tests it moved some heavy elements' by next to nothing, and Bi's in Bi₂Se₃ by over half.", "The gradients are those of the magnetic state, whose order, uneven filling of the orbitals or slight distortion can give a site a gradient or an asymmetry that the structure's symmetry forbids. Where it makes a site's atoms differ, the largest is given. An NQR line leaves out the hyperfine field of that order, which would split it.", "The remaining notes are on the crystal's structure and ground state.", "r²SCAN puts the magnetic metals Cr, Fe and Co too low in energy beside many of their compounds, so one that has been made can seem unstable, most of all where that element is among its competing phases.", "r²SCAN can give a metal moments that are too large, or that the real one lacks, and can choose the wrong order."], "caution": "Some of these results are doubtful; see the notes after them.", "values": {"sites": {"Hf": {"Vzz_1e21_V_per_m2": 18.7, "asymmetry": 0.0, "isotope": "177Hf", "quadrupole_coupling_size_MHz": 1527, "highest_NQR_line_MHz": 327}, "Nb": {"Vzz_1e21_V_per_m2": 5.46, "asymmetry": 0.0, "Vzz_axis": "along c", "isotope": "93Nb", "quadrupole_coupling_size_MHz": 42.2, "highest_NQR_line_MHz": 7.04}, "Co1": {"Vzz_1e21_V_per_m2": -4.26, "asymmetry": 0.0, "isotope": "59Co", "quadrupole_coupling_size_MHz": 43.3, "highest_NQR_line_MHz": 9.28}, "Co2": {"Vzz_1e21_V_per_m2": -2.61, "asymmetry": 0.0, "isotope": "59Co", "quadrupole_coupling_size_MHz": 26.5, "highest_NQR_line_MHz": 5.67}, "Co3": {"Vzz_1e21_V_per_m2": -5.19, "asymmetry": 0.68, "isotope": "59Co", "quadrupole_coupling_size_MHz": 52.7, "highest_NQR_line_MHz": 10.7}}}, "structure": {"cell": {"a": 4.754, "c": 23.519}, "sites": [["Hf", "3a", 0, 0, 0], ["Nb", "6c", 0, 0, 0.1436], ["Co", "3b", 0, 0, 0.5], ["Co", "6c", 0, 0, 0.3327], ["Co", "18h", 0.1663, 0.8337, 0.2493]], "relaxed_in": "r²SCAN", "starting_structure": "a calculated one from the Alexandria database"}, "ground_state": {"method": "r²SCAN", "program": "dft", "energy_above_hull_meV_per_atom": 53, "magnetic_order": "ferromagnetic"}, "notes_on_the_results": {"notes": ["By Löwdin's projections, Nb's d orbitals hold 4.47 electrons, and dxy + dx²−y² − (dxz + dyz)/2 − dz² is +0.14, with z along the axis of Vzz. These counts move charge from anions to cations, so they compare only between sites with like neighbours, and to about 0.03 electron. A positive imbalance makes Vzz more positive, but uneven p orbitals, which aren't counted, often outweigh it.", "At Hf, Co1, Co2 and Co3, a coarser mesh of k-points may change the gradient by up to a quarter, or by 0.04 × 10²¹ V/m² where it is small."]}, "run_times": {"this_property": ["r²SCAN single point with electric field gradients, 2 runs (12 atoms, spin-polarised): 41 s (1,323 k-points) and 70 s (784 k-points) on 16 vCPUs.", "r²SCAN single point (12 atoms, 784 k-points, spin-polarised): 75 s on 16 vCPUs (Intel Xeon).", "Together these used 50 vCPU-minutes."]}}